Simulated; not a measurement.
{"material": "amorphous Ge₂₈Se₃₉S₃₃", "family": "selector and phase-change alloys", "design": {"base": "Ge", "second": "Se", "second_percent": 39, "third": "S", "third_percent": 33, "fourth": null, "fourth_percent": 0}, "nominal_atomic_percent": {"Ge": 28.0, "S": 33.0, "Se": 39.0}, "method": "One cell of this glass, which learned potentials quenched from the melt and DFT then relaxed. One cell's values scatter about the glass's. The melts were cooled under a load, which was chosen to bring six trial glasses near their measured densities. So fast a quench leaves more disorder than a real glass has, and the composition may really crystallise or unmix. VASP then calculated the cells in r²SCAN+rVV10 at one k-point, without spin. A cell counts as relaxed if no force is over 0.15 eV/Å. A learned potential proposes how the ions follow a strain or a field, and directions in which it slides are pinned. That can leave one cell's modulus a fifth too high. The moduli are Voigt's averages, an upper bound. Neighbours are counted within 0.4 Å of the sum of their covalent radii but not across four-membered rings, and their means are over the atoms. The mean bond length averages each kind of bond's median. The formation energy is from the elements' crystals and molecules, whose runs had their own cutoff and k-meshes, with no correction. The electrons' responses are plain r²SCAN's. The spectrum is of independent electrons on a finer mesh, with the empty bands raised by HSE06's shift. Tauc's line is fitted where α is 100,000 to 400,000 per cm. The index is at 1550 nm, from that spectrum alone. The index leaves out the defects' absorption, below the Tauc gap or under 0.25 eV in r²SCAN. A nearly gapless cell's index can be a fifth from the others'.", "check_against_measurements": {"summary": "Against measurements on chalcogenide films and glasses, this method's mean error, and its root-mean-square error in a change, were: density 3% low and 4% (32 cases, and 1 with no value); Young's modulus 14% low and 20% (32 cases); index 7% high and 11% (18 cases); dielectric constant κ 4% high and 24% (8 cases, and 2 with no value); Tauc gap 22% low and 29% (27 cases). Over amorphous materials of all sorts, they were 1% high and 2% for 50 bond lengths, and 1% high and 13% for 53 coordination numbers. Between like materials the Tauc gap did no better than predicting no change. There were too few cases to judge dielectric constant κ. No formation energy or thermal conductivity was compared.", "properties": {"density": {"bar": "met", "least_change_taken_as_resolved": "10%"}, "Young's modulus": {"bar": "missed, with an error in a change of 20%, against a bar of 13% and 44% for predicting no change", "least_change_taken_as_resolved": "22%"}, "refractive index": {"bar": "missed, with an error in a change of 11%, against a bar of 3.5% and 22% for predicting no change", "least_change_taken_as_resolved": "13%"}, "mean bond length": {"bar": "missed, with an error in a change of 2.7% among films, against a bar of 2% and 22% for predicting no change", "least_change_taken_as_resolved": "4%"}, "mean coordination number": {"bar": "missed, with an error in a change of 13% (15% among films), against a bar of 10% and 69% for predicting no change", "least_change_taken_as_resolved": "17%"}}, "failed": {"Tauc gap, between like materials": "an error in a change of 29%, against a bar of 9% and 24% for predicting no change"}}, "atoms_in_the_cell": {"Ge": 28, "S": 33, "Se": 39}, "density_g_per_cm3": 3.459, "mean_coordination": 2.56, "mean_bond_length_angstrom": 2.303, "formation_energy_ev_per_atom": -0.206, "failures": ["It gave no elastic constants. They came out unstable, which this method's noise can cause."], "structure_from_the_learned_potential": {"cubic_cell_side_angstrom": 14.277, "positions_angstrom": {"Ge": [[9.327, 3.031, 9.727], [1.989, 1.205, 5.139], [10.265, 10.524, 6.688], [1.558, 10.179, 6.066], [0.293, 5.464, 11.232], [1.041, 4.389, 4.363], [7.361, 5.715, 2.579], [2.181, 7.612, 4.945], [13.386, 2.268, 10.136], [6.264, 8.226, 0.35], [13.193, 8.455, 10.868], [1.67, 2.375, 12.471], [7.394, 10.652, 7.007], [8.679, 7.442, 6.952], [6.396, 4.888, 5.868], [10.536, 13.368, 14.223], [7.494, 0.187, 1.232], [3.927, 9.718, 2.278], [5.396, 12.036, 9.587], [6.721, 2.384, 3.597], [12.465, 4.651, 2.525], [4.108, 0.119, 11.837], [12.867, 1.873, 4.632], [13.306, 10.648, 8.37], [11.108, 1.762, 7.759], [10.819, 6.998, 2.757], [6.834, 5.665, 9.284], [8.43, 11.377, 14.195]], "S": [[1.103, 11.339, 7.91], [5.42, 11.668, 7.373], [6.322, 14.001, 11.921], [10.096, 11.724, 1.379], [0.965, 8.865, 11.661], [10.907, 3.899, 8.395], [3.87, 11.447, 3.663], [7.435, 0.274, 3.459], [12.262, 11.451, 6.554], [5.294, 5.656, 7.644], [9.471, 0.95, 0.521], [6.197, 1.809, 0.362], [7.158, 3.477, 9.595], [9.991, 3.511, 11.792], [0.771, 4.308, 13.083], [0.193, 8.521, 5.452], [2.18, 2.707, 3.518], [6.209, 2.661, 5.744], [6.853, 8.584, 6.367], [9.495, 0.914, 9.032], [0.422, 0.907, 11.34], [6.675, 13.839, 9.907], [11.317, 5.739, 0.958], [10.571, 8.35, 6.222], [6.1, 9.254, 2.317], [13.763, 3.597, 5.77], [2.346, 5.538, 5.74], [13.138, 8.45, 8.636], [11.533, 5.559, 4.317], [13.079, 0.942, 8.36], [13.517, 10.573, 0.215], [6.642, 12.457, 0.689], [12.604, 6.447, 11.611]], "Se": [[4.924, 8.504, 9.808], [8.538, 3.68, 2.775], [14.264, 14.242, 4.782], [6.263, 10.228, 10.84], [4.118, 8.285, 13.587], [4.034, 0.043, 5.015], [12.715, 11.787, 10.389], [8.201, 9.113, 13.563], [5.407, 5.81, 3.927], [0.282, 4.145, 9.297], [2.065, 1.453, 0.338], [3.846, 0.122, 7.386], [11.811, 9.132, 2.957], [5.474, 6.6, 11.028], [12.487, 2.316, 2.331], [10.72, 1.34, 5.477], [3.562, 8.95, 6.299], [11.781, 2.234, 11.946], [12.86, 13.829, 13.945], [8.61, 7.666, 3.08], [9.396, 12.492, 12.322], [8.697, 5.28, 6.024], [13.798, 9.031, 1.678], [9.037, 10.708, 8.718], [11.607, 10.048, 11.533], [13.746, 12.52, 1.374], [3.397, 10.377, 0.064], [3.758, 2.423, 11.35], [1.727, 11.56, 4.086], [4.898, 2.408, 2.034], [2.884, 13.71, 13.77], [1.893, 7.132, 10.656], [2.287, 1.927, 7.377], [6.669, 5.891, 0.314], [8.706, 11.589, 5.255], [8.732, 7.064, 9.3], [2.665, 7.73, 2.614], [0.383, 5.539, 2.424], [3.25, 12.812, 10.257]]}}, "structure_relaxed_by_dft": {"cubic_cell_side_angstrom": 14.362, "positions_angstrom": {"Ge": [[9.371, 3.044, 9.762], [2.017, 1.169, 5.191], [10.312, 10.534, 6.763], [1.556, 10.294, 6.056], [0.262, 5.508, 11.282], [1.08, 4.392, 4.394], [7.381, 5.77, 2.62], [2.155, 7.685, 4.936], [13.477, 2.302, 10.16], [6.304, 8.288, 0.38], [13.292, 8.538, 10.935], [1.643, 2.39, 12.507], [7.415, 10.68, 7.105], [8.694, 7.472, 7.016], [6.432, 4.9, 5.884], [10.59, 13.426, 14.202], [7.567, 0.174, 1.222], [3.932, 9.787, 2.292], [5.48, 12.066, 9.716], [6.794, 2.395, 3.592], [12.554, 4.73, 2.594], [4.157, 0.161, 11.904], [12.965, 1.901, 4.648], [13.401, 10.713, 8.405], [11.181, 1.798, 7.783], [10.865, 7.08, 2.86], [6.835, 5.672, 9.325], [8.493, 11.427, 14.275]], "S": [[1.089, 11.469, 7.899], [5.441, 11.706, 7.487], [6.389, 14.19, 12.01], [10.214, 11.8, 1.314], [0.985, 8.875, 11.77], [10.95, 3.933, 8.438], [3.897, 11.541, 3.672], [7.586, 0.298, 3.457], [12.308, 11.478, 6.59], [5.312, 5.654, 7.664], [9.51, 0.937, 0.405], [6.244, 1.796, 0.37], [7.187, 3.484, 9.647], [10.073, 3.509, 11.823], [0.71, 4.315, 13.129], [0.174, 8.626, 5.452], [2.233, 2.699, 3.579], [6.302, 2.669, 5.756], [6.862, 8.611, 6.443], [9.564, 0.928, 9.051], [0.401, 0.912, 11.359], [6.779, 13.859, 10.026], [11.42, 5.868, 1.042], [10.619, 8.348, 6.323], [6.109, 9.284, 2.363], [13.856, 3.629, 5.786], [2.331, 5.622, 5.773], [13.3, 8.515, 8.689], [11.654, 5.643, 4.408], [13.174, 1.0, 8.364], [13.695, 10.452, 0.289], [6.716, 12.502, 0.74], [12.663, 6.513, 11.652]], "Se": [[4.971, 8.547, 9.819], [8.58, 3.74, 2.763], [14.322, 14.332, 4.786], [6.346, 10.212, 10.906], [4.175, 8.369, 13.658], [4.1, 0.037, 5.101], [12.873, 11.857, 10.445], [8.276, 9.146, 13.71], [5.415, 5.847, 3.963], [0.263, 4.199, 9.33], [2.082, 1.49, 0.288], [3.87, 0.12, 7.472], [11.733, 9.262, 3.079], [5.421, 6.614, 11.035], [12.561, 2.384, 2.353], [10.798, 1.421, 5.493], [3.549, 9.029, 6.288], [11.876, 2.243, 11.96], [12.93, 13.804, 13.899], [8.637, 7.71, 3.152], [9.383, 12.517, 12.341], [8.725, 5.318, 6.053], [13.863, 9.199, 2.038], [9.083, 10.71, 8.804], [11.69, 10.152, 11.56], [13.772, 12.509, 1.261], [3.453, 10.459, 0.063], [3.726, 2.446, 11.357], [1.755, 11.687, 4.083], [4.942, 2.341, 2.066], [2.837, 13.818, 13.774], [1.884, 7.161, 10.712], [2.358, 1.979, 7.399], [6.673, 5.943, 0.363], [8.732, 11.611, 5.342], [8.736, 7.065, 9.362], [2.614, 7.82, 2.598], [0.418, 5.555, 2.464], [3.333, 12.817, 10.42]]}}, "run_times": ["melt and quench on a learned NEP in LAMMPS, and an anneal on PET-MAD-S 1.6, 6 runs (100 atoms): 745 to 1,167 s each on 4 vCPUs (AMD EPYC, Intel Xeon).", "r²SCAN+rVV10 relaxation in VASP, 6 runs (100 atoms): 338 to 1,662 s each on 16 vCPUs (AMD EPYC, Intel Xeon).", "r²SCAN response to a field in VASP, 4 runs (100 atoms): 1,406 to 2,686 s each on 16 vCPUs (AMD EPYC).", "r²SCAN+rVV10 force constants in VASP, 4 runs (100 atoms): 485 to 995 s each on 16 vCPUs (AMD EPYC).", "r²SCAN+rVV10 elastic constants in VASP, 5 runs (100 atoms): 706 to 1,433 s each on 16 vCPUs (AMD EPYC, Intel Xeon).", "HSE06 levels in VASP, 4 runs (100 atoms): 154 to 248 s each on 16 vCPUs (AMD EPYC, Intel Xeon).", "r²SCAN optical spectrum in VASP, 4 runs (100 atoms): 420 to 1,637 s each on 16 vCPUs (AMD EPYC, Intel Xeon).", "r²SCAN+rVV10 elastic constants in VASP, with no result: 1,865 s on 16 vCPUs (Intel Xeon)."]}